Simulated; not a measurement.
{"formula": "LaRhTeO6", "space_group": "P-31c", "property": "refractive index and optical absorption", "method": {"name": "r²SCAN by independent particles, moved to HSE06's gap, without excitons, local fields, phonons or spin–orbit coupling", "program": "dft", "known_error": "In our tests on 54 crystals with direct gaps over 1.2 eV, it missed the refractive index measured below the gap by 3% on average, while Abbe numbers were about a quarter too high, and absorption near the edge was often only half the measured."}, "notes": ["If p, d or f levels of Te form a band edge, spin–orbit coupling mixes them, which can brighten a weak or forbidden transition, though not one that parity forbids. r²SCAN misplaces the f levels of La, so the transitions from or to them are unreliable.", "If this gap lies between the filled and the empty d levels of Rh, excitations within that shell can absorb light far below it.", "The onsets share the error of HSE06's gap. In our tests on 13 compounds of Ru, Rh or Os without moments, to which it gave under 2.3 eV, HSE06's gap was always wider than the measured one, by 0.35 eV on average.", "Coordinates of k are in the reciprocal axes of the conventional cell.", "The remaining notes are on the crystal's structure and ground state.", "In our tests on compounds of Rh, Ir, Pd, Pt or Au with oxygen or a halogen, the gap in r²SCAN was typically 30 to 50% narrower than HSE06's, which may itself be too wide."], "values": {"refractive_index_at_long_wavelengths": 2.05, "electronic_permittivity": 4.2, "refractive_index_at_589_nm": 2.1, "refractive_index_at_589_nm_by_polarisation": {"across c": 2.14, "along c": 2.01}, "birefringence_at_long_wavelengths": 0.118, "birefringence_at_589_nm": 0.137, "abbe_number": 29, "onset_of_direct_absorption_at_1_per_μm_eV": 4.18, "onset_above_band_gap_eV": 0.07, "onset_of_direct_absorption_at_10_per_μm_eV": 4.51, "direct_absorption_at_589_nm_per_μm": 0, "efficiency_of_an_ideal_solar_cell_0.5_μm_thick_by_direct_absorption_percent": 0.0}, "structure": {"cell": {"a": 5.238, "c": 10.396}, "sites": [["La", "2b", 0, 0, 0], ["Rh", "2c", "1/3", "2/3", 0.25], ["Te", "2d", "2/3", "1/3", 0.25], ["O", "12i", 0.0135, 0.3723, 0.6457]], "relaxed_in": "r²SCAN", "starting_structure": "a calculated one from the Alexandria database"}, "ground_state": {"method": "r²SCAN", "program": "dft", "energy_above_hull_meV_per_atom": 0, "magnetic_order": "none"}, "notes_on_the_results": {"notes": ["Every transition is moved up by 1.58 eV, which makes the least direct gap 4.14 eV, as in HSE06. The band gap in HSE06 is 4.12 eV, and without phonons nothing is absorbed between the two.", "The transition across r²SCAN's least direct gap, at a point near k = (0.54, −0.25, 0.42), is forbidden or nearly so: its Kane energy 2|p|²/m is under 0.01 eV. The first transition at that point whose mean Kane energy is 1 eV or more lies 2.11 eV higher.", "The polarisations' onsets lie close together: their spread, from where one reaches 1 per μm to where all do, is 0.01 eV.", "Up to 11 eV, the mean ε₂, smoothed, has peaks of 2.9 at 4.9 eV and 7.1 at 7.4 eV."]}, "run_times": {"this_property": ["HSE06 single point with band energies (18 atoms, 48 k-points, bands at 5 k-points): 33 s on 16 vCPUs (AMD EPYC).", "r²SCAN single point with independent-particle optics, 2 runs (18 atoms, 75 k-points): 23 s (1 k-point for the optics, 63 empty bands) and 6.3 min (88 empty bands) on 4 vCPUs (AMD EPYC).", "Together these used 36 vCPU-minutes."]}}